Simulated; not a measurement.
{"formula": "NaTlCdTe2", "space_group": "C2/m", "property": "relaxed structure and formation energy", "method": {"name": "r²SCAN+rVV10", "program": "our DFT code"}, "notes": ["A learned potential took the relaxation's first steps, and DFT finished it. No distortion of lower symmetry was looked for, except any that an order of spins or orbitals brings, so the crystal may be unstable against one.", "The values with spin–orbit coupling rest on a further run, with no atom moved. All the others leave it out. In our tests on six compounds, our DFT code and VASP differed by 0.01 eV per atom on average in the coupling's effect on the formation energy.", "The hull is built from a list of measured and predicted phases of these elements, in the same method. Most of those were relaxed by a learned potential and then loosely by DFT, which in a few left the potential's cell as it was.", "Without spin–orbit coupling, which lowers free atoms of Tl, Pb, Bi and Po, the cohesive energy is too high.", "A label such as Te1 counts that element's sites, in the structure's order.", "The formation energy is relative to bcc Na, hcp Tl, hcp Cd and trigonal Te.", "Our list of phases has no other structure of this formula, so none was compared.", "The gap in r²SCAN+rVV10 is typically 20 to 30% too narrow, by our tests.", "With spin–orbit coupling a gap in r²SCAN+rVV10 is usually too narrow, so it needn't be nearer the real one than the gap without."], "caution": "Some of these results are doubtful; see the notes after them.", "values": {"formation_energy_eV_per_atom": -0.634, "energy_above_hull_meV_per_atom": 18, "cohesive_energy_eV_per_atom": 2.6, "band_gap_eV": 1.38, "gap_is_direct": true, "least_direct_gap_eV": 1.38, "density_g_per_cm3": 6.0, "volume_Å3_per_atom": 32.91, "magnetic_order": "none", "formation_energy_with_spin_orbit_eV_per_atom": -0.604, "band_gap_with_spin_orbit_eV": 1.22, "least_direct_gap_with_spin_orbit_eV": 1.22, "dimensions_of_bonding": 3, "is_polar": false, "nearest_neighbours_Å": {"Cd–Te": 2.87, "Na–Te": 3.05, "Tl–Te": 3.33}, "neighbours": {"Na": "4 Te (2 at 3.05, 1 at 3.09 and 1 at 3.13 Å), 2 Cd at 3.62 Å, 1 Na at 3.76 Å and 2 Tl at 3.84 Å", "Tl": "6 Te at 3.33 to 3.73 Å and 2 Na at 3.84 Å [TlTe₆ octahedron, uneven bonds, angles 85 to 95°]", "Cd": "4 Te (1 at 2.87, 2 at 2.88 and 1 at 2.91 Å), 1 Cd at 3.48 Å and 2 Na at 3.62 Å [CdTe₄ tetrahedron, angles 106 to 112°]", "Te1": "2 Cd at 2.88 Å, 2 Na at 3.09 and 3.13 Å and 3 Tl (1 at 3.33 and 2 at 3.55 Å)", "Te2": "2 Cd at 2.87 and 2.91 Å, 2 Na at 3.05 Å and 3 Tl (2 at 3.38 and 1 at 3.73 Å)"}, "shortest_distances_of_other_pairs_Å": {"Tl–Cd": 3.99}, "lowest_mixture_of_other_formulas": [{"formula": "Na4Cd3Te5", "space_group": "Pnma", "share_of_atoms": 0.6, "formation_energy_eV_per_atom": -0.829, "structure_is_by_analogy": true}, {"formula": "Tl2Te", "space_group": "C2/c", "share_of_atoms": 0.3, "formation_energy_eV_per_atom": -0.342, "structure_is_from": "the Materials Project"}, {"formula": "CdTe", "space_group": "F-43m", "share_of_atoms": 0.1, "formation_energy_eV_per_atom": -0.517, "structure_is_from": "the Materials Project"}], "energy_above_that_mixture_meV_per_atom": 18}, "structure": {"cell": {"a": 17.791, "b": 4.781, "c": 8.831, "beta": 118.79}, "sites": [["Na", "4i", 0.0808, 0, 0.2368], ["Tl", "4i", 0.2488, 0, 0.7566], ["Cd", "4i", 0.4381, 0, 0.2758], ["Te", "4i", 0.1197, 0, 0.9313], ["Te", "4i", 0.3758, 0, 0.5213]], "relaxed_in": "r²SCAN+rVV10", "before_relaxation": {"source": "a calculated one from the Alexandria database", "space_group": "C2/m", "cell": {"a": 16.76, "b": 4.824, "c": 11.312, "beta": 126.81}, "sites": [["Na", "4i", 0.1357, 0, 0.3772], ["Tl", "4i", 0.2776, 0, 0.8449], ["Cd", "4i", 0.4474, 0, 0.3003], ["Te", "4i", 0.0924, 0, 0.8717], ["Te", "4i", 0.3438, 0, 0.4337]]}}, "notes_on_the_results": {"notes": ["The crystal's relaxation moved far from the starting structure.", "Through its 4 Te, Na shares edges with 1 Na, 3 Tl and 2 Cd, and corners with 2 Na (Na–Te–Na 103°), 6 Tl and 4 Cd. Through its 6 Te, Tl shares edges with 3 Na, 6 Tl and 3 Cd, and corners with 6 Na and 6 Cd. Through its 4 Te, Cd shares edges with 2 Na, 3 Tl and 1 Cd, and corners with 4 Na, 6 Tl and 2 Cd (Cd–Te–Cd 112°).", "No moments survive from a start with parallel spins.", "The band gap is direct, at the zone-boundary point k = (1, 0, 0). Here k is in the reciprocal axes of the conventional cell."], "on_the_method": {"known_error": "On compounds with a large volume per atom in our tests, it missed measured formation enthalpies by 0.06 eV per atom and volumes by 1.7% on average. Its competing phases and elements may have used any of our builds. Put on one zero, their energies agreed within 0.13 meV per atom in nine of ten, but about one magnetic run in fifty ended in another state."}}, "run_times": {"relaxation_and_ground_state": ["The learned potential PET-MAD, first guess at the structure, which DFT may not use (10 atoms): 13 s on 4 vCPUs (Intel Xeon).", "Our DFT code, r²SCAN+rVV10 single point, 2 runs (10 atoms, 24 k-points): 11 s (spin-polarised) and 15 s on 4 vCPUs.", "Our DFT code, r²SCAN+rVV10 relaxation, 3 runs (10 atoms): from 10 s (36 k-points, 5 steps) to 14 s (135 k-points, 2 steps) on 16 vCPUs, summing to 37 s.", "Our DFT code, r²SCAN+rVV10 single point with band energies (10 atoms, 36 k-points, bands at 86 k-points): 7 s on 16 vCPUs (AMD EPYC).", "Our DFT code, r²SCAN+rVV10 single point with band energies (10 atoms, 36 k-points, bands at 5 k-points): 15 s on 4 vCPUs (Intel Xeon).", "Our DFT code, r²SCAN+rVV10+SOC single point with band energies, 2 runs (10 atoms, 24 k-points): 9 s (bands at 11 k-points) and 24 s (with a search for the band edges over many further k-points) on 16 vCPUs (Intel Xeon).", "Together these used 24 vCPU-minutes."]}}